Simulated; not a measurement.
{"formula": "K2Ac2NpS6", "space_group": "C2/m", "property": "band gap", "method": {"name": "HSE06, without phonons or spin–orbit coupling", "program": "dft", "known_error": "We have no test on such magnets, and in our tests on four magnetic dioxides of actinides HSE06 missed the measured gap by 0.3 eV on average."}, "notes": ["Spin–orbit coupling, which is left out, splits a partly filled f shell, and may change this gap markedly.", "Coordinates of k are in the reciprocal axes of the conventional cell.", "The remaining notes are on the crystal's structure and ground state.", "A partly filled 5f shell has several states in r²SCAN, and a calculation can end in one that is up to 0.1 eV per atom above the lowest, with another gap and another ranking of the magnetic orders.", "The ground state's moments on neptunium are the spins alone, without the orbital moments that spin–orbit coupling brings. The real moments on neptunium, and their order, may be quite different, or they may vanish.", "r²SCAN puts the filled 5f levels of neptunium too high and the empty ones too low, so the real gap may be much wider than r²SCAN's.", "r²SCAN+rVV10 can choose the wrong magnetic order, or give one to a crystal that really has none."], "caution": "The crystal's structure or ground state is in some doubt; see the notes after the results.", "values": {"band_gap_eV": 2.8, "gap_type": "direct", "valence_top_at": "zone-boundary point k = (0, 1, 0.5)", "conduction_bottom_at": "zone-boundary point k = (0, 1, 0.5)", "least_direct_gap_eV": 2.8, "band_gap_with_spin_orbit_eV": null}, "structure": {"cell": {"a": 7.508, "b": 12.766, "c": 7.692, "beta": 108.73}, "sites": [["K", "4g", 0, 0.1699, 0], ["Ac", "4h", 0, 0.3353, 0.5], ["Np", "2c", 0, 0, 0.5], ["S", "4i", 0.2318, 0, 0.2943], ["S", "8j", 0.221, 0.1564, 0.7049]], "relaxed_in": "r²SCAN+rVV10", "starting_structure": "a calculated one from the Alexandria database"}, "ground_state": {"method": "r²SCAN+rVV10", "program": "dft", "energy_above_hull_meV_per_atom": 85, "band_gap_eV": 1.44, "band_gap_with_spin_orbit_eV": 1.29, "magnetic_order": "ferromagnetic", "kind_of_order_is_decided_in_this_method": false}, "notes_on_the_results": {"notes": ["Both edges belong to the majority spin.", "HSE06 with spin–orbit coupling isn't set up here for magnets. The change that the coupling makes in r²SCAN+rVV10 would leave a gap of 2.65 eV, but what it does to this partly filled shell there needn't hold in HSE06.", "The remaining notes are on the crystal's structure and ground state.", "The magnetic order is undecided, since the lowest states are too close to rank with confidence. The spins lie 7.4 Å or more apart and hardly couple, so they would be paramagnetic at all but the lowest temperatures.", "The gap depends on the order: in r²SCAN+rVV10 and on the same k-points, another state, with opposed spins and no net moment, has a gap that is 0.12 eV wider."]}, "run_times": {"this_property": ["HSE06 single point with band energies, 2 runs (11 atoms, 3×3×3 k-mesh, bands at 7 k-points, spin-polarised): 6.0 to 7.7 min each on 32 vCPUs (Intel Xeon).", "PBEsol+U single point, 3 runs (11 atoms, 8 k-points, spin-polarised): 20 s to 1.8 min each on 4 vCPUs (Intel Xeon), summing to 2.8 min.", "PBEsol+U search for the lowest filling of the orbitals (11 atoms, 8 k-points, spin-polarised, light settings): 58 s on 4 vCPUs (Intel Xeon).", "Together these used 7.6 vCPU-hours."]}}